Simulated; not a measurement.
{"formula": "Na2Se", "space_group": "Fm-3m", "property": "relaxed structure and ground state", "method": {"name": "PBE", "program": "dft", "in_general": "The crystal is relaxed with density functional theory in a plane-wave PAW code, using PBE, a GGA functional, with spin. DFT starts from a learned potential's guess (PET-MAD or PET-OMat) where that lies near the starting structure, and from the starting structure too where the guess goes far. A few collinear magnetic orders are tried wherever a moment survives, and the relaxation keeps the starting symmetry unless such an order lowers it. All this is at 0 K, for perfectly ordered crystals, without zero-point energy, spin–orbit coupling, a Hubbard U or long-range dispersion forces."}, "values": {"volume_Å3_per_atom": 26.76, "density_g_per_cm3": 2.58, "formation_energy_eV_per_atom": -1.073, "band_gap_eV": 2.01, "least_direct_gap_eV": 2.01, "magnetic_order": "none"}, "structure": {"cell": {"a": 6.848}, "sites": [["Na", "8c", 0.25, 0.25, 0.25], ["Se", "4a", 0, 0, 0]], "relaxed_in": "PBE", "starting_structure": "a measured one from the Crystallography Open Database", "before_relaxation": {"space_group": "Fm-3m", "cell": {"a": 6.809}, "sites": [["Na", "8c", 0.25, 0.25, 0.25], ["Se", "4a", 0, 0, 0]]}}, "measured": ["Measured at an unlisted temperature: a = 6.809 Å (Zintl et al., Zeitschrift für Elektrochemie und angewandte physikalische Chemie 40, 588, 1934; COD 1011378). Cells that old were often given in kX units, and so may be 0.2% too short. The relaxed volume is 1.7% larger."], "notes_on_the_results": {"notes": ["Relaxed Na₂Se: space group Fm-3m, 3 atoms in the primitive cell, 26.76 Å³ per atom, 2.58 g/cm³", "Neighbours: Na has 4 Se at 2.97 Å [NaSe₄ tetrahedron]. Se has 8 Na at 2.97 Å [SeNa₈ cube]. The shortest Na–Na distance is 3.42 Å.", "Formation energy: −1.073 eV per atom, from bcc Na (space group Im-3m) and trigonal Se (space group P3_121).", "Magnetism: no moments survive from a start with parallel spins.", "Band gap (PBE): 2.01 eV, direct, at Γ."]}, "run_times": {"this_calculation": ["PBE single point, 2 runs (3 atoms): 2 s (5×5×5 k-mesh, spin-polarised) and 2 s (8×8×8 k-mesh) on 4 vCPUs (Intel Xeon).", "PBE relaxation (3 atoms, 5×5×5 k-mesh, 4 steps): 3 s on 4 vCPUs (Intel Xeon).", "PBE single point with band energies, 2 runs (3 atoms, 5×5×5 k-mesh): 1 s (bands at 9 k-points) and 3 s (bands at 47 k-points) on 4 vCPUs (Intel Xeon).", "Together these used 44 vCPU-seconds."]}}